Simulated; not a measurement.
{"formula": "Sr2Pt4Sb3As", "space_group": "P-4m2", "property": "Mössbauer parameters", "of": {"nucleus": "121Sb"}, "method": {"name": "r²SCAN", "program": "dft", "known_error": "In our tests its isomer shifts missed 16 measured ones by 0.5 mm/s on average, and its quadrupole couplings missed 83 measured ones of various elements, three of them Sb's, by 10% in the median."}, "notes": ["The parameters are for atoms at rest. Velocities are for the γ ray of 37.13 keV. The coupling is eQVzz, for the ground level's tabulated quadrupole moment Q of −543 mb (Stone, IAEA, INDC(NDS)-0833, 2021). A site's number counts its element's sites in the structure's order.", "The isomer shift is against InSb, from the density at the nucleus by a straight line that is fitted to the measured shifts of 16 sites. In our tests that line put InSb itself at +0.47 mm/s, and not at zero. How well it ranks similar crystals hasn't been tested.", "Spin–orbit coupling is left out, which can move the gradients at and beside Pt and Sb. In our tests it moved some heavy elements' by next to nothing, and Bi's in Bi₂Se₃ by over half."], "values": {"sites": {"Sb1": {"isomer_shift_mm_per_s": 0.31, "quadrupole_coupling_mm_per_s": 5.48, "Vzz_1e21_V_per_m2": -12.5, "asymmetry": 0, "Vzz_axis": "along c"}, "Sb2": {"isomer_shift_mm_per_s": 1.59, "quadrupole_coupling_mm_per_s": -0.59, "Vzz_1e21_V_per_m2": 1.34, "asymmetry": 0.59, "Vzz_axis": "along c (towards a neighbouring Pt)"}}, "mean_isomer_shift_mm_per_s": 1.16}, "structure": {"cell": {"a": 4.656, "c": 10.427}, "sites": [["Sr", "2g", 0, 0.5, 0.2499], ["Pt", "1a", 0, 0, 0], ["Pt", "1b", 0.5, 0.5, 0], ["Pt", "2g", 0, 0.5, 0.6172], ["Sb", "1c", 0.5, 0.5, 0.5], ["Sb", "2g", 0, 0.5, 0.8699], ["As", "1d", 0, 0, 0.5]], "relaxed_in": "r²SCAN", "starting_structure": "a calculated one from the Alexandria database"}, "ground_state": {"method": "r²SCAN", "program": "dft", "energy_above_hull_meV_per_atom": 26, "magnetic_order": "none"}, "notes_on_the_results": {"notes": ["By Löwdin's projections, Sb1's valence shell holds 1.58 s and 3.35 p electrons, of which the p orbital along the axis of Vzz holds 1.23 electrons, and the two across it 1.06 each on average; Sb2's valence shell holds 1.53 s and 3.46 p electrons, of which the p orbital along the axis of Vzz holds 1.12 electrons, and the two across it 1.17 each on average. These counts move charge from anions to cations, so they compare only between sites with like neighbours, and to about 0.03 electron. In our tests an imbalance of under 0.2 electron followed the gradient poorly. In a few test crystals an s electron was worth about −19 mm/s of shift, and a p electron +1."]}, "run_times": {"this_property": ["r²SCAN single point with electric field gradients (10 atoms, 1,800 k-points): 36 s on 16 vCPUs (AMD EPYC).", "r²SCAN single point with electric field gradients (10 atoms, 784 k-points): 61 s on 4 vCPUs (AMD EPYC).", "r²SCAN single point (10 atoms, 384 k-points): 52 s on 4 vCPUs (AMD EPYC).", "Together these used 17 vCPU-minutes."]}}